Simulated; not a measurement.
{"formula": "YRhH6", "space_group": "R-3m", "property": "relaxed structure and formation energy", "method": {"name": "r²SCAN", "program": "dft", "known_error": "On compounds other than oxides and halides in our tests, it missed measured formation enthalpies by 0.06 eV per atom and volumes by 1.6% on average. Its competing phases and elements may have used any of our builds. Put on one zero, their energies agreed within 0.13 meV per atom in nine of ten, but about one magnetic run in fifty ended in another state."}, "notes": ["A learned potential took the relaxation's first steps, and DFT finished it. No distortion of lower symmetry was looked for, except any that an order of spins or orbitals brings, so the crystal may be unstable against one.", "The hull is built from a list of measured and predicted phases of these elements, in the same method. Most of those were relaxed by a learned potential and then loosely by DFT, which in a few left the potential's cell as it was.", "In our tests the cohesive energies of 22 transition metals missed by 0.4 eV per atom on average, and a compound carries its elements' errors in proportion.", "The formation energy leaves out zero-point energy, which matters with so much hydrogen.", "The formation energy is relative to hcp Y (ferromagnetic in r²SCAN, unlike the real metal; the moments lower that metal by about 40 meV per Y atom), fcc Rh and H₂ molecules.", "Our list of phases has no other structure of this formula, so none was compared.", "The gap in r²SCAN is typically 20 to 30% too narrow, by our tests."], "structure": {"cell": {"a": 4.425, "c": 11.633}, "sites": [["Y", "3a", 0, 0, 0], ["Rh", "3b", 0, 0, 0.5], ["H", "18h", 0.1579, 0.8421, 0.2458]], "relaxed_in": "r²SCAN", "before_relaxation": {"source": "a calculated one from the Alexandria database", "space_group": "R-3m", "cell": {"a": 4.42, "c": 11.524}, "sites": [["Y", "3a", 0, 0, 0], ["Rh", "3b", 0, 0, 0.5], ["H", "18h", 0.1543, 0.8457, 0.2462]]}}, "values": {"formation_energy_eV_per_atom": -0.456, "energy_above_hull_meV_per_atom": 0, "cohesive_energy_eV_per_atom": 3.4, "band_gap_eV": 1.46, "gap_is_direct": false, "least_direct_gap_eV": 2.4, "density_g_per_cm3": 5.0, "volume_Å3_per_atom": 8.22, "magnetic_order": "none", "dimensions_of_bonding": 3, "is_polar": false, "nearest_neighbours_Å": {"Rh–H": 1.63, "Y–H": 2.44}, "neighbours": {"Y": "12 H at 2.44 Å and 6 Rh at 3.21 Å", "Rh": "6 H at 1.63 Å and 6 Y at 3.21 Å [RhH₆ octahedron]", "H": "1 Rh at 1.63 Å and 2 Y at 2.44 Å"}, "lowest_mixture_of_other_formulas": [{"formula": "YRhH4", "space_group": "Cmcm", "share_of_atoms": 0.75, "formation_energy_eV_per_atom": -0.588, "structure_is_from": "Alexandria"}, {"formula": "H2", "share_of_atoms": 0.25}], "energy_above_that_mixture_meV_per_atom": -15}, "notes_on_the_results": {"notes": ["Through its 12 H, Y shares edges with 6 Y and 6 Rh. Through its 6 H, Rh shares edges with 6 Y.", "The relaxed crystal is itself among the listed phases, one from Alexandria.", "No moments survive from a start with parallel spins.", "The band gap is indirect, from Γ to the zone-boundary point k = (0, 0.5, 1). The least direct gap lies at Γ. Here k is in the reciprocal axes of the conventional cell."]}, "run_times": {"relaxation_and_ground_state": ["The learned potential PET-MAD, first guess at the structure, which DFT may not use (8 atoms): 12 s on 4 vCPUs (Intel Xeon).", "r²SCAN single point, 2 runs (8 atoms): 6 s (162 k-points, spin-polarised) and 7 s (9×9×9 k-mesh) on 4 vCPUs (Intel Xeon).", "r²SCAN relaxation (8 atoms, 162 k-points, 7 steps): 7 s on 4 vCPUs (Intel Xeon).", "r²SCAN single point with band energies, 4 runs (8 atoms, 5×5×5 k-mesh): from 4 s (bands at 95 k-points) to 5 s (bands at 15 k-points) on 4 vCPUs, summing to 18 s.", "Together these used 3.3 vCPU-minutes."]}}